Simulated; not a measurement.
{"formula": "RuOF3", "space_group": "P2_12_12_1", "property": "band gap", "method": {"name": "HSE06, without phonons or spin–orbit coupling", "program": "dft", "known_error": "In our one test on a magnet of a 4d or 5d metal HSE06's gap was about 2 eV wider than the measured one, and in 44 magnetic insulators of 3d metals it missed by 0.7 eV on average."}, "notes": ["Coordinates of k are in the reciprocal axes of the conventional cell.", "The remaining notes are on the crystal's structure and ground state.", "r²SCAN can choose the wrong magnetic order, or give one to a crystal that really has none."], "caution": "The crystal's structure or ground state is in some doubt; see the notes after the results.", "structure": {"cell": {"a": 4.95, "b": 5.409, "c": 8.999}, "sites": [["Ru", "4a", 0.1444, 0.1319, 0.1419], ["O", "4a", 0.0161, 0.4042, 0.2432], ["F", "4a", 0.0351, 0.8699, 0.7439], ["F", "4a", 0.18, 0.6361, 0.4956], ["F", "4a", 0.2221, 0.1111, 0.5179]], "relaxed_in": "r²SCAN", "starting_structure": "a guess, made by putting other elements into another crystal's structure, and relaxing or resizing it with learned potentials"}, "values": {"band_gap_eV": 2.38, "gap_type": "indirect, but nearly direct", "valence_top_at": "zone-boundary point k = (0, 0.5, 0)", "conduction_bottom_at": "zone-boundary point k = (0.5, 0.5, 0)", "least_direct_gap_eV": 2.4, "least_direct_gap_at": "zone-boundary point k = (0.5, 0.5, 0)"}, "ground_state": {"method": "r²SCAN", "program": "dft", "energy_above_hull_meV_per_atom": 0, "band_gap_eV": 0.98, "magnetic_order": "antiferromagnetic"}, "notes_on_the_results": {"notes": ["The remaining notes are on the crystal's structure and ground state.", "The ground state leaves out spin–orbit coupling, which is strong on Ru, and can change or remove the moments, and with them the order and any gap."]}, "run_times": {"this_property": ["HSE06 single point with band energies (20 atoms, 32 k-points, bands at 1 k-point, spin-polarised): 83 s on 16 vCPUs (AMD EPYC)."]}}